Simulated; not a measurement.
{"fragment": "Ni(C2H4)Cl", "formula": "NiC2H4Cl", "face": "NiAl(100)", "about": "Part of a network of reactions for the thermal atomic layer deposition of NiAl on itself. The slab was cut from the crystal at rev-vdW-DF2's lattice (a = 2.881 Å), and is 8.6 Å thick, with its lowest 57% of atoms held and Al outermost. In rev-vdW-DF2 its surface energy is 26% above that of the lowest face that was tried, (110), at chemical potentials midway between those of the film's equilibria with its two neighbouring solids. In rev-vdW-DF2's tests of this slab with Cl, CO and an adatom, a finer k-mesh than the energies' moved an energy of adsorption by up to 0.02 eV (1.4%), a wider cell (where the site was the same) by 0.007 eV (0.4%), and more held layers by 0.03 eV (1.9%), where the percentages are of those energies' mean size.", "method": "Plane-wave PAW DFT. rev-vdW-DF2 made the structures and vibrations, from starts that learned potentials proposed, and r²SCAN+rVV10, optB88-vdW and RPBE are single points on those structures. optB88-vdW is close kin to rev-vdW-DF2, so their agreement shows little, and RPBE has no dispersion, so it binds large fragments too weakly. A star marks what is adsorbed. Each fragment is alone in its cell on a clean face, where a film that grows is crowded and rough. Energies are electronic, with no zero-point energy unless they say so. The slab is Al48Ni36, with its lowest 48 atoms held, in a cell of 1.00 nm² by 25 Å, with a dipole correction. Its k-mesh is 2×2 shifted for structures and 3×3 shifted for energies, which are extrapolated from a Gaussian smearing of 0.2 eV. Each energy had a search for lower electronic states. rev-vdW-DF2's also tested for a magnet, and the other methods have spin only where it found one. Free molecules and solids were relaxed in rev-vdW-DF2 too, in cells and meshes of their own, and each method has one cutoff for them and the slab. Atoms count as bonded within 1.22 times the sum of their covalent radii plus 0.1 Å, and hollows of different stacking aren't told apart. Wavenumbers are with the slab held still, so by the reduced mass the stretch of a bond to one of its atoms is too low, by up to about half where that atom is much the lighter.", "search": "The learned potential PET-MAD relaxed 112 starts, which were made by docking it at random sites. It then tried 64 changes to the lowest. Another learned potential relaxed 144 more starts. DFT relaxed 3 of the proposed structures.", "known_errors": ["Against 9 binding energies of H, O and small molecules on Ru, Rh and Ir, derived from measurements, the mean absolute error was 0.33 eV (29% of the mean size) in rev-vdW-DF2, 0.49 (43%) in r²SCAN+rVV10, 0.33 (29%) in optB88-vdW and 0.29 (25%) in RPBE. In rev-vdW-DF2, all of them were too strong. RPBE's error is mostly that of NH₃ and two alkanes, which it binds too weakly or not at all. In rev-vdW-DF2, 7 differences between them of over 0.2 eV (0.61 on average) were 25% off, and 100% had the right sign. So rev-vdW-DF2 missed our pass mark (0.2 eV and 25%, with differences under 50% off and 85% right in sign). Trends between faces are barely tested. No measured case had a halogen, a precursor or a large ligand, or was on Mo or a compound.", "In all 26 whole reactions that were checked against tabulated enthalpies (of metal halides, carbonyls and RuO₄), all four methods put the way from the gaseous precursor to the film too far uphill, by a mean 1.6 to 1.9 eV a molecule (47% to 57% of the mean size). Their spread doesn't show this error, and how it's shared among the steps is unknown.", "A random 75 early fragments were searched again, about three times as hard and from another seed. In rev-vdW-DF2 that found a state over 0.1 eV lower (3% of a mean formation energy) in 6 of them, by at most 0.8 eV. The larger ones among them had had about 50 to 65 starts on PET-MAD, where later ones have 112."], "formation_energy_eV": {"reaction": "Ni(solid) + 2 CH4(g) + HCl(g) → Ni(C2H4)Cl* + 2.5 H2(g)", "rev-vdW-DF2": -1.43, "r²SCAN+rVV10": -1.38, "optB88-vdW": -1.59, "RPBE": -0.47, "range": "1.12 eV, 92% of their mean size (0.21 eV without RPBE)", "signs": "agree"}, "in_rev-vdW-DF2": {"bonded": "Ni to 4 Al and 1 Ni; C to 1 Al (×2); Cl to 1 Al", "bonds_to_the_slab_Å": {"Ni1–Al(s)": [2.35, 2.35, 2.4, 2.48], "Ni1–Ni(s)": [2.72], "C2–Al(s)": [2.08], "C5–Al(s)": [2.04], "Cl8–Al(s)": [2.28]}, "own_bonds_Å": {"Ni1–C2": 2.34, "C2–H3": 1.1, "C2–H4": 1.12, "C2–C5": 1.56, "C5–H6": 1.1, "C5–H7": 1.1, "Ni1–Cl8": 2.34}, "bader_charge_e": -3.09, "bader_charges_e": {"Ni1": -1.07, "C2": -0.6, "H3": 0.01, "H4": -0.01, "C5": -0.63, "H6": -0.0, "H7": -0.02, "Cl8": -0.75}, "work_function_eV": {"clean": 4.22, "with_it": 4.43}, "d_band_centre_of_the_bonded_atoms_when_clean_eV": -1.98, "largest_move_of_a_slab_atom_Å": 0.18, "poses_and_their_eV_above_it_on_the_structures_mesh": [["Ni to 4 Al and 1 Ni; C to 1 Al (×2); Cl to 1 Al", 0.0], ["Ni to 4 Al and 1 Ni; C to 1 Al; Cl to 1 Al", 0.15]], "structure_Å": "Ni1 0.00 0.00 1.29; C2 0.78 -2.06 2.06; H3 -0.03 -2.68 2.48; H4 0.86 -1.20 2.76; C5 2.13 -2.84 2.03; H6 2.08 -3.69 2.74; H7 2.95 -2.19 2.38; Cl8 -2.08 -0.26 2.35; Ni(s) -0.14 0.04 -1.42; Al(s) -0.43 2.03 0.09; Al(s) 1.90 0.47 0.00; Al(s) -2.13 -0.32 0.07; Al(s) 0.31 -1.96 0.04; Al(s) 2.66 -3.51 0.17"}, "run_times": ["a search for a fragment's poses with the learned potential PET-MAD (92 atoms): 890 s on 16 vCPUs (Intel Xeon).", "relaxations with a learned potential, and not DFT (92 atoms): 24 s on one shared H100.", "rev-vdW-DF2 relaxation of a slab, 4 runs (84 to 92 atoms): 53 to 491 s each on 16 vCPUs (AMD EPYC, Intel Xeon).", "rev-vdW-DF2 single point on a slab, with a search for lower electronic states, 3 runs (84 to 92 atoms): 25 to 602 s each on 16 vCPUs (AMD EPYC, Intel Xeon).", "r²SCAN+rVV10 single point on a slab, with a search for lower electronic states, 2 runs (84 to 92 atoms): 118 to 214 s each on 16 vCPUs (AMD EPYC, Intel Xeon).", "optB88-vdW single point on a slab, with a search for lower electronic states, 2 runs (84 to 92 atoms): 37 to 131 s each on 16 vCPUs (AMD EPYC, Intel Xeon).", "RPBE single point on a slab, with a search for lower electronic states, 2 runs (84 to 92 atoms): 27 to 58 s each on 16 vCPUs (AMD EPYC, Intel Xeon).", "rev-vdW-DF2 force constants of an adsorbate by finite differences in the DFT code, 2 runs (92 atoms): 361 to 407 s each on 16 vCPUs (AMD EPYC, Intel Xeon)."]}